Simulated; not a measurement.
{"material": "W(110) on ThO₂(110) (fluorite structure)", "family": "metal films on oxides and halides", "design": {"metal": "W(110)", "substrate": "ThO2(110)"}, "interface": "W(110) on ThO₂(110) (fluorite structure)", "metal_structure": "bcc", "model": "A clean film on a clean face, at 0 K. It is strained to a common cell with at least six of its atoms to a layer, and never to a smaller one or a multiple of that, even where the two lattices match, so it usually meets the face at many different sites. The work of adhesion is the work to part them, or twice the metal's surface energy if that is less. The contact angle follows from it by the Young–Dupré equation.", "method": "r²SCAN+rVV10 with PAW at 450 eV, in the DFT code. The learned potential PET-MAD searched for the face's reconstruction and the film's placing, and DFT relaxed the lowest that it found, with the ceramic's lower half held and the film's outer layers rigid. There is no dipole correction. Each material's crystal and surface energy, and an insulator's band edges, were calculated once beforehand, and aren't among this design's timed runs.", "check_against_measurements": {"summary": "The work of adhesion was compared with published wetting, mostly read at second hand (Harding 1970, Ogino 1973, Li 1992, Gladkikh 2015, and others). Nearly all is of liquid drops, whose works were divided by 0.78, the median ratio of the liquids' measured tensions to the calculated surface energies. On 46 pairs, changes were 0.73 J/m² off, against 0.84 for predicting none, but changes of substrate alone were no better than predicting none, and Fe, Co and Ni on silica came out about 1 J/m² too low. So the least change is supported only for a change of metal. A single contact angle, fitted to all pairs, does better, at 0.60. Pairs that reacted in the laboratory were left out, though some are allowed here, such as Ti on MgO. The angle was not scored, and the height and the barrier are unchecked. Three pairs that were found later, on Y₂O₃ and BaTiO₃, were missed by 0.4 to 0.6 J/m², and leave those figures nearly as they are. Only 16 of the listed crystals were compared, so the rest are unchecked, as are films of Sb, Bi and compounds.", "properties": {"work of adhesion": {"bar": "missed, with an error in a change of 0.73 J/m² where at most 0.45 was allowed, and 73% of signs right where 80% were needed", "least_change_taken_as_resolved": "0.8 J/m²"}}, "failed": {"a work of adhesion's change between two substrates": "an error in a change of 0.68 J/m², against a bar of 0.45 and 0.60 for predicting no change"}}, "work_of_adhesion_J_per_m2": 1.59, "work_to_part_J_per_m2": 1.59, "work_to_part_before_sides_relax_J_per_m2": 3.07, "work_to_part_by_PET_MAD_J_per_m2": 1.03, "given_back_as_sides_relax_J_per_m2": {"film": 0.46, "ceramic": 1.03}, "contact_angle_degrees": 126, "metal_surface_energy_J_per_m2": 3.91, "ceramic_surface_energy_mean_of_both_faces_J_per_m2": 1.63, "first_layer_above_highest_ceramic_atom_angstrom": 2.19, "first_layer_to_nearest_ceramic_atom": {"W–O": {"least_angstrom": 1.9, "mean_angstrom": 2.84, "film_atoms": 6, "film_atoms_near_the_least": 3, "near_means_within_angstrom": 0.35}, "W–Th": {"least_angstrom": 2.91, "mean_angstrom": 3.29, "film_atoms": 6, "film_atoms_near_the_least": 2, "near_means_within_angstrom": 0.35}}, "in_the_top_angstrom_of_a_cell_of_the_bare_face": "2 O and 1 Th", "area_angstrom2": 44.1, "film_principal_strains": [0.0204, 0.0204], "angle_as_laid_between_film_shortest_in_plane_bond_and_face_shortest_repeat_degrees": 19.5, "k_mesh": [5, 3, 1], "electron_barrier_with_HSE06_edges_eV": 2.15, "ceramic_HSE06_gap_on_its_mesh_eV": 6.26, "barrier_range_over_the_middle_atoms_eV": 0.7, "barrier_definition": "The bulk's HSE06 conduction edge, lined up on the electrostatic potential at the slab's middle atoms, less the slab's r²SCAN+rVV10 Fermi level. The range is the span of those atoms' line-ups. That span is between single sites of a thin, relaxed slab, and isn't the mean's error. In 173 test designs the innermost atoms alone moved the mean by at most about 0.25 eV.", "bulk_HSE06_and_r2SCAN_edges_seconds_on_16_CPUs": 8, "structure_relaxed_by_PET_MAD": {"cell_angstrom": [[0.0, 5.587, 0.0], [-7.901, 0.0, 0.0], [0.0, 0.0, 27.999]], "elements": ["O", "O", "Th", "Th", "O", "O", "O", "O", "Th", "Th", "O", "O", "O", "O", "Th", "Th", "O", "O", "O", "O", "Th", "Th", "O", "O", "O", "O", "Th", "Th", "O", "O", "W", "W", "W", "W", "W", "W", "W", "W", "W", "W", "W", "W", "W", "W", "W", "W", "W", "W", "W", "W", "W", "W", "W", "W"], "positions_angstrom": [[-1.975, 4.272, 5.5], [-5.926, 4.272, 5.5], [-3.95, 0.001, 5.588], [-7.9, 0.001, 5.588], [-1.975, 1.316, 5.5], [-5.926, 1.316, 5.5], [-3.95, 1.381, 7.403], [-7.901, 1.381, 7.403], [-1.975, 2.794, 7.338], [-5.925, 2.794, 7.338], [-3.95, 4.206, 7.403], [-7.901, 4.206, 7.403], [-1.975, 4.19, 9.384], [-5.926, 4.19, 9.384], [-3.95, 0.0, 9.384], [0.0, 0.0, 9.384], [-1.975, 1.397, 9.384], [-5.926, 1.397, 9.384], [-3.852, 1.471, 11.311], [-8.072, 1.446, 11.341], [-1.994, 2.842, 11.386], [-5.895, 2.701, 11.354], [-3.953, 4.217, 11.305], [-7.865, 4.183, 11.471], [-2.033, 4.239, 13.582], [-5.007, 3.417, 13.652], [-3.959, -0.013, 13.21], [-8.056, 0.081, 13.272], [-2.058, 1.393, 13.586], [-5.994, 0.725, 12.626], [-4.834, 6.143, 16.015], [-4.941, 8.899, 15.542], [-7.456, 7.936, 15.992], [-10.07, 7.039, 15.722], [-7.432, 5.139, 16.05], [-10.021, 9.774, 15.715], [-3.493, 5.131, 18.009], [-3.483, 7.984, 18.017], [-6.108, 7.055, 18.082], [-8.808, 6.075, 18.067], [-6.131, 9.814, 18.096], [-8.798, 8.854, 18.061], [-4.822, 6.086, 20.263], [-4.822, 8.88, 20.263], [-7.455, 7.948, 20.263], [-10.089, 7.017, 20.263], [-7.455, 5.155, 20.263], [-10.089, 9.811, 20.263], [-3.505, 5.155, 22.499], [-3.505, 7.948, 22.499], [-6.138, 7.017, 22.499], [-8.772, 6.086, 22.499], [-6.138, 9.811, 22.499], [-8.772, 8.879, 22.499]]}, "structure_relaxed_by_DFT": {"cell_angstrom": [[0.0, 5.587, 0.0], [-7.901, 0.0, 0.0], [0.0, 0.0, 27.999]], "elements": ["O", "O", "Th", "Th", "O", "O", "O", "O", "Th", "Th", "O", "O", "O", "O", "Th", "Th", "O", "O", "O", "O", "Th", "Th", "O", "O", "O", "O", "Th", "Th", "O", "O", "W", "W", "W", "W", "W", "W", "W", "W", "W", "W", "W", "W", "W", "W", "W", "W", "W", "W", "W", "W", "W", "W", "W", "W"], "positions_angstrom": [[-1.975, 4.272, 5.5], [-5.926, 4.272, 5.5], [-3.95, 0.001, 5.588], [-7.9, 0.001, 5.588], [-1.975, 1.316, 5.5], [-5.926, 1.316, 5.5], [-3.95, 1.381, 7.403], [-7.901, 1.381, 7.403], [-1.975, 2.794, 7.338], [-5.925, 2.794, 7.338], [-3.95, 4.206, 7.403], [-7.901, 4.206, 7.403], [-1.975, 4.19, 9.384], [-5.926, 4.19, 9.384], [-3.95, 0.0, 9.384], [0.0, 0.0, 9.384], [-1.975, 1.397, 9.384], [-5.926, 1.397, 9.384], [-3.859, 1.461, 11.29], [-8.076, 1.437, 11.336], [-2.008, 2.829, 11.388], [-5.896, 2.712, 11.349], [-3.952, 4.222, 11.302], [-7.872, 4.165, 11.445], [-2.041, 4.232, 13.532], [-4.99, 3.352, 13.632], [-3.977, 0.014, 13.209], [-8.062, 0.067, 13.232], [-2.053, 1.401, 13.545], [-6.0, 0.753, 12.609], [-4.812, 6.123, 15.998], [-4.884, 8.858, 15.529], [-7.398, 7.93, 15.956], [-10.037, 7.033, 15.73], [-7.394, 5.132, 16.016], [-10.036, 9.753, 15.718], [-3.461, 5.116, 17.978], [-3.454, 7.957, 17.992], [-6.082, 7.054, 18.037], [-8.768, 6.065, 18.021], [-6.102, 9.806, 18.053], [-8.756, 8.845, 18.011], [-4.787, 6.076, 20.221], [-4.787, 8.87, 20.221], [-7.42, 7.939, 20.221], [-10.054, 7.008, 20.221], [-7.42, 5.145, 20.221], [-10.054, 9.801, 20.221], [-3.47, 5.145, 22.457], [-3.47, 7.939, 22.457], [-6.104, 7.008, 22.457], [-8.737, 6.076, 22.457], [-6.104, 9.801, 22.457], [-8.737, 8.87, 22.457]]}, "notes_on_the_results": {"warnings": ["The ceramic's top, from which the height is taken, is at its highest O, and 0.36 Å above the bare face's. Of the atoms in its outer 1 Å, 3 of 4 O have risen by 0.26 to 0.36 Å and 1 of 4 O has sunk by 0.66 Å. The rest have kept their heights within 0.1 Å."]}, "run_times": ["search of a film's placings with PET-MAD (54 atoms): 80 s on 16 vCPUs (AMD EPYC).", "r²SCAN+rVV10 relaxation of a slab, 5 runs (24 to 54 atoms): 32 to 270 s each on 16 vCPUs (AMD EPYC, Intel Xeon).", "r²SCAN+rVV10 levels of a slab (54 atoms): 47 s on 16 vCPUs (Intel Xeon)."]}